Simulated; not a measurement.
{"material": "amorphous SiO₂/largely crystalline HfO₂ with an oxide layer of 75% Th and 25% B", "family": "dipole layers between amorphous silica and largely crystalline hafnia", "design": {"dopant": "B", "codopant": "Th", "share": 75}, "added_cations_1e14_per_cm2": {"B": 1.81, "Th": 5.44}, "method": "Learned potentials made this structure. NEP89 quenched the two films, and PET-MAD relaxed them, and then, with every mass set to 25 u, melted the middle of the stack at 5000 K, held it at 3200 K for 4.5 ps, cooled it to 1400 K in 9 ps and then to 100 K, and relaxed it. r²SCAN at 500 eV (PAW, Γ point, dipole correction) then relaxed it for up to 12 steps, towards 0.12 eV/Å. Atoms tagged 0 stayed where the potentials put them, and those tagged 2 moved as one body. The undoped stacks' and crystalline oxides' values were calculated beforehand in the DFT code, with the same PAW files. A threshold shift is the vacuum step of a blank, which is the same stack with a layer of HfO₂, less this stack's.", "check_against_measurements": "This method missed its check: for six elements, differences between mean shifts were 0.32 V off, where 0.25 was allowed and predicting no change gives 0.44. That supports a large change's direction, and not its size. The other quantities are unchecked. No measured shift was compared for B. No measured shift was compared for Th.", "limits": "There is no silicon channel, gate metal or fixed charge, and the layer was put at the interface by hand. The potentials have no explicit long-range electrostatics. PET-MAD's energies favour large dipoles more than r²SCAN's do, so it probably exaggerates differences between layers. The slab's free faces can set its gap. The melt's height is fixed by an assumed volume for each oxide, which the added thickness mostly repeats.", "note": "This is one small glass. Its step scatters from glass to glass by 0.6 to 1.2 V, depending on the layer, so only the mean of many is a prediction. A state's shares are as the DFT code divides it among the atoms, and another division would give other shares.", "zero_of_the_shifts": "The blank only adds HfO₂ to HfO₂, which should shift nothing, yet its vacuum step lies 0.26 ± 0.05 V from that of the stack with no layer, for an unknown cause. So the zero of these shifts is unsure by about that much, and those from the blank were mostly more negative than the measured ones.", "threshold_shift_of_all_cells_V": {"mean": -0.376, "standard_error": 0.064, "cells": 128, "mean_from_the_stack_with_no_layer": -0.111}, "r2SCAN": {"vacuum_step_hafnia_less_silica_eV": -1.616, "slab_gap_eV": 4.219, "highest_filled_state_shares": {"O": 0.95, "Si": 0.0, "Hf": 0.03, "Th": 0.02, "B": 0.0}, "lowest_empty_state_shares": {"O": 0.39, "Si": 0.0, "Hf": 0.6, "Th": 0.01, "B": 0.0}, "threshold_shift_V": -0.01, "largest_force_left_eV_per_angstrom": 0.095, "dopants": {"B": {"effective_coordination_number": 2.99, "oxygen_bond_angstrom": 1.372, "share_of_its_oxygens_on_Si": 0.33, "share_of_its_oxygens_on_Hf": 0.67}, "Th": {"effective_coordination_number": 5.27, "oxygen_bond_angstrom": 2.328, "share_of_its_oxygens_on_Si": 0.24, "share_of_its_oxygens_on_Hf": 0.68}}, "Si_O_Si_bridges": 42, "oxygens_on_one_Si": 12, "O_O_bonds": 0}, "structure_from_the_learned_potentials": {"cell_angstrom": [10.5, 10.5, 29.0], "elements": "O Si O O O O O O O O O O O Si Si Si O O Si Si O O O O Si Si O Si Si O Si O Si O O O O Si O Si Si O O O Si O O O O O Si O O O O O O O Si O Si O Si O O Si Si Si Si O O O O Hf O O O Hf O O O Hf O O Hf O O Hf Hf O O Hf O O O O Hf O O O O Hf Hf O Hf O Hf Hf O Hf O O O Hf O O Hf O O Hf O O O Hf Hf O Hf O O O O Hf Hf O O Hf O O O O O Hf O O O O O Th B O Th Th Th O B O O O O O O O Th Th O O O", "tags": "10011000111011110011001000001110011011000111110101101001111000011100110012112122211122112221111112212122222121121222112122112111221221122111222111111111111111111111111", "positions_angstrom": [[8.993, 7.766, 12.515], [8.002, 7.991, 5.929], [7.133, 3.147, 7.3], [7.976, 6.49, 9.275], [1.049, 6.012, 10.357], [8.863, 3.274, 5.392], [6.727, 7.056, 5.542], [1.797, 2.548, 8.379], [0.917, 4.988, 16.078], [5.175, 5.285, 12.839], [4.765, 9.868, 13.312], [3.029, 1.208, 6.465], [9.285, 10.267, 11.958], [7.005, 2.343, 14.101], [0.34, 4.756, 11.13], [1.582, 6.959, 14.218], [7.755, 9.486, 5.267], [6.931, 1.698, 5.043], [4.867, 4.924, 11.312], [5.493, 9.886, 11.885], [6.109, 5.636, 7.675], [7.339, 0.576, 7.403], [0.011, 3.609, 10.044], [2.779, 5.827, 8.281], [5.842, 5.8, 6.088], [6.678, 1.872, 8.17], [9.803, 2.257, 7.848], [6.895, 0.259, 5.845], [4.25, 8.726, 9.296], [1.229, 4.167, 12.336], [9.234, 6.262, 13.038], [10.271, 7.116, 8.06], [10.006, 3.238, 6.529], [0.126, 6.177, 13.907], [4.941, 3.314, 11.071], [5.298, 10.439, 5.847], [6.037, 5.469, 10.357], [6.247, 2.371, 11.19], [10.113, 4.796, 6.975], [2.876, 5.554, 6.681], [8.895, 7.682, 8.719], [7.011, 2.202, 9.741], [3.031, 2.49, 14.051], [4.501, 9.477, 10.691], [8.493, 8.91, 11.495], [0.382, 1.512, 12.636], [8.03, 8.326, 7.514], [3.494, 5.58, 10.808], [1.516, 6.285, 6.096], [8.211, 1.362, 14.485], [0.234, 0.445, 11.456], [4.183, 9.732, 8.013], [5.822, 0.916, 11.608], [0.881, 2.665, 5.88], [4.234, 6.1, 5.957], [9.033, 8.696, 9.973], [6.923, 3.6, 15.188], [2.867, 7.927, 9.596], [2.523, 6.352, 9.775], [3.01, 3.944, 6.487], [10.464, 6.344, 6.636], [6.355, 4.455, 5.273], [4.367, 0.51, 7.05], [9.432, 5.284, 11.766], [7.072, 2.852, 12.547], [6.378, 6.353, 9.082], [2.219, 2.569, 6.799], [7.271, 3.165, 5.687], [0.345, 2.361, 9.094], [5.504, 7.718, 9.067], [9.401, 7.14, 5.63], [5.075, 1.674, 7.953], [3.556, 4.967, 19.631], [9.32, 10.166, 23.529], [0.357, 2.271, 20.31], [9.43, 9.013, 19.24], [5.82, 8.702, 22.136], [2.362, 3.279, 19.783], [2.32, 0.925, 21.949], [2.321, 3.45, 22.137], [7.571, 0.959, 23.905], [5.375, 2.793, 16.568], [2.175, 1.522, 18.67], [0.36, 2.582, 15.339], [7.569, 7.583, 22.425], [4.068, 6.21, 23.896], [7.141, 5.788, 16.882], [3.22, 0.018, 17.761], [2.32, 10.167, 23.53], [4.071, 9.018, 23.957], [9.318, 0.919, 21.946], [5.766, 8.847, 19.798], [7.875, 2.274, 20.229], [9.796, 0.864, 18.103], [2.261, 8.899, 18.403], [8.098, 5.214, 19.526], [9.496, 3.789, 19.825], [4.07, 0.96, 23.9], [2.32, 8.7, 22.138], [8.141, 5.796, 14.138], [5.821, 6.176, 21.944], [1.722, 3.885, 14.196], [4.07, 2.335, 22.43], [9.32, 3.445, 22.14], [5.82, 4.919, 23.526], [7.567, 3.769, 23.955], [4.069, 7.586, 22.427], [0.706, 2.073, 17.346], [7.569, 9.017, 23.952], [3.734, 0.634, 14.566], [4.164, 7.574, 20.224], [0.571, 3.766, 23.955], [6.281, 1.173, 17.515], [5.821, 10.168, 23.529], [9.322, 8.696, 22.137], [0.567, 6.208, 23.905], [9.104, 0.382, 19.862], [3.694, 1.794, 16.506], [9.324, 6.169, 21.944], [2.366, 6.629, 19.736], [2.314, 6.174, 21.946], [4.071, 3.769, 23.955], [4.629, 10.45, 19.235], [9.216, 7.002, 19.729], [0.57, 7.58, 22.431], [1.232, 7.913, 15.457], [5.927, 1.603, 19.558], [9.649, 3.482, 17.845], [0.571, 9.016, 23.957], [7.57, 6.21, 23.897], [5.897, 3.394, 18.523], [2.32, 4.918, 23.528], [7.569, 2.332, 22.431], [4.78, 4.773, 16.633], [5.664, 1.558, 14.697], [0.57, 2.331, 22.429], [5.82, 3.452, 22.135], [4.14, 2.395, 20.329], [7.171, 10.37, 19.778], [0.609, 7.445, 20.338], [5.823, 0.926, 21.948], [9.32, 4.917, 23.529], [0.568, 0.957, 23.901], [7.378, 7.623, 20.324], [1.325, 0.288, 16.434], [2.661, 5.742, 14.337], [6.27, 7.985, 14.998], [10.241, 0.483, 14.503], [1.848, 9.255, 12.772], [0.242, 0.993, 9.951], [5.764, 5.903, 14.832], [6.672, 9.632, 16.244], [9.084, 5.061, 16.253], [1.958, 6.24, 17.813], [1.638, 5.052, 17.239], [4.287, 9.871, 16.124], [9.007, 9.522, 15.92], [5.998, 8.138, 17.994], [1.964, 7.904, 12.933], [9.629, 6.714, 17.773], [1.326, 9.737, 11.59], [2.059, 10.135, 13.815], [0.321, 8.726, 17.295], [5.801, 5.572, 18.711], [0.722, 4.817, 19.987], [6.898, 9.052, 11.71], [1.927, 3.808, 17.793]]}, "structure_after_r2SCAN": {"cell_angstrom": [10.5, 10.5, 29.0], "elements": "O Si O O O O O O O O O O O Si Si Si O O Si Si O O O O Si Si O Si Si O Si O Si O O O O Si O Si Si O O O Si O O O O O Si O O O O O O O Si O Si O Si O O Si Si Si Si O O O O Hf O O O Hf O O O Hf O O Hf O O Hf Hf O O Hf O O O O Hf O O O O Hf Hf O Hf O Hf Hf O Hf O O O Hf O O Hf O O Hf O O O Hf Hf O Hf O O O O Hf Hf O O Hf O O O O O Hf O O O O O Th B O Th Th Th O B O O O O O O O Th Th O O O", "tags": "10011000111011110011001000001110011011000111110101101001111000011100110012112122211122112221111112212122222121121222112122112111221221122111222111111111111111111111111", "positions_angstrom": [[9.132, 7.779, 12.463], [8.002, 7.991, 5.929], [7.133, 3.147, 7.3], [7.997, 6.488, 9.286], [1.119, 5.986, 10.345], [8.863, 3.274, 5.392], [6.727, 7.056, 5.542], [1.797, 2.548, 8.379], [1.268, 5.066, 15.975], [5.356, 5.286, 12.798], [4.88, 9.895, 13.312], [3.029, 1.208, 6.465], [9.323, 10.285, 11.901], [7.173, 2.323, 14.017], [0.435, 4.716, 11.104], [1.893, 7.024, 14.056], [7.755, 9.486, 5.267], [6.931, 1.698, 5.043], [4.953, 4.876, 11.308], [5.588, 9.88, 11.88], [6.109, 5.636, 7.675], [7.339, 0.576, 7.403], [0.036, 3.56, 10.057], [2.779, 5.827, 8.281], [5.842, 5.8, 6.088], [6.678, 1.872, 8.17], [9.803, 2.257, 7.848], [6.895, 0.259, 5.845], [4.3, 8.737, 9.307], [1.37, 4.141, 12.28], [9.465, 6.303, 12.997], [10.271, 7.116, 8.06], [10.006, 3.238, 6.529], [0.401, 6.299, 13.788], [5.011, 3.252, 11.134], [5.298, 10.439, 5.847], [6.085, 5.374, 10.292], [6.359, 2.358, 11.186], [10.113, 4.796, 6.975], [2.876, 5.554, 6.681], [8.895, 7.682, 8.719], [7.06, 2.206, 9.714], [3.196, 2.509, 14.036], [4.578, 9.536, 10.676], [8.552, 8.91, 11.474], [0.474, 1.542, 12.442], [8.03, 8.326, 7.514], [3.573, 5.533, 10.805], [1.516, 6.285, 6.096], [8.278, 1.21, 14.41], [0.262, 0.413, 11.334], [4.183, 9.732, 8.013], [6.04, 0.88, 11.62], [0.881, 2.665, 5.88], [4.234, 6.1, 5.957], [9.058, 8.715, 9.945], [7.216, 3.579, 15.1], [2.943, 7.91, 9.637], [2.598, 6.334, 9.791], [3.01, 3.944, 6.487], [10.464, 6.344, 6.636], [6.355, 4.455, 5.273], [4.367, 0.51, 7.05], [9.556, 5.269, 11.769], [7.264, 2.857, 12.477], [6.404, 6.34, 9.078], [2.219, 2.569, 6.799], [7.271, 3.165, 5.687], [0.349, 2.338, 9.074], [5.548, 7.717, 9.096], [9.401, 7.14, 5.63], [5.075, 1.674, 7.953], [4.0, 5.11, 19.451], [9.801, 10.244, 23.363], [0.789, 2.321, 20.162], [9.93, 9.103, 19.121], [6.301, 8.78, 21.969], [2.822, 3.406, 19.63], [2.801, 1.003, 21.783], [2.802, 3.529, 21.971], [8.051, 1.038, 23.738], [5.676, 2.878, 16.467], [2.584, 1.602, 18.582], [0.568, 2.704, 15.207], [8.05, 7.662, 22.259], [4.549, 6.288, 23.73], [7.472, 5.858, 16.761], [3.662, 0.082, 17.768], [2.801, 10.246, 23.364], [4.552, 9.096, 23.79], [9.799, 0.998, 21.78], [6.291, 8.96, 19.622], [8.339, 2.37, 20.08], [10.32, 0.883, 17.909], [2.693, 8.934, 18.335], [8.582, 5.294, 19.323], [9.952, 3.86, 19.701], [4.551, 1.038, 23.734], [2.801, 8.779, 21.972], [8.435, 5.81, 14.138], [6.302, 6.255, 21.778], [1.968, 3.966, 14.11], [4.551, 2.413, 22.263], [9.801, 3.524, 21.974], [6.301, 4.997, 23.359], [8.048, 3.848, 23.789], [4.549, 7.664, 22.261], [1.192, 2.149, 17.174], [8.05, 9.096, 23.786], [3.842, 0.647, 14.583], [4.684, 7.662, 20.049], [1.052, 3.845, 23.789], [6.639, 1.245, 17.366], [6.302, 10.247, 23.363], [9.802, 8.775, 21.971], [1.048, 6.286, 23.739], [9.613, 0.478, 19.691], [3.999, 1.87, 16.483], [9.804, 6.248, 21.778], [2.84, 6.828, 19.533], [2.795, 6.252, 21.78], [4.552, 3.847, 23.789], [5.08, 10.543, 19.192], [9.696, 7.08, 19.572], [1.05, 7.658, 22.264], [1.643, 7.972, 15.319], [6.395, 1.7, 19.404], [10.115, 3.511, 17.734], [1.052, 9.095, 23.79], [8.05, 6.289, 23.73], [6.338, 3.484, 18.384], [2.8, 4.996, 23.362], [8.05, 2.411, 22.264], [5.109, 4.847, 16.507], [5.788, 1.633, 14.59], [1.051, 2.41, 22.263], [6.301, 3.53, 21.968], [4.602, 2.517, 20.165], [7.677, 10.481, 19.589], [1.079, 7.528, 20.189], [6.304, 1.004, 21.782], [9.801, 4.995, 23.363], [1.049, 1.036, 23.734], [7.864, 7.698, 20.161], [1.823, 0.386, 16.207], [2.941, 5.793, 14.163], [6.635, 8.069, 14.821], [10.479, 0.619, 14.375], [2.005, 9.295, 12.613], [0.238, 0.917, 9.823], [6.08, 5.983, 14.737], [7.008, 9.777, 15.981], [9.426, 5.104, 16.218], [2.37, 6.335, 17.658], [2.042, 5.147, 17.104], [4.627, 9.944, 16.09], [9.455, 9.58, 15.749], [6.466, 8.288, 17.826], [2.256, 7.957, 12.764], [10.052, 6.846, 17.602], [1.341, 9.703, 11.479], [2.209, 10.203, 13.627], [0.72, 8.843, 17.116], [6.216, 5.661, 18.624], [1.156, 4.886, 19.84], [6.958, 8.979, 11.718], [2.366, 3.906, 17.646]]}, "run_times": ["melt and quench of 2 cells with the learned potential PET-MAD, 64 runs (167 atoms): 2,367 to 5,486 s each on 4 vCPUs (AMD EPYC, Intel Xeon).", "r²SCAN relaxation, 128 runs (167 atoms): 151 to 1,305 s each on 16 vCPUs (AMD EPYC, Intel Xeon).", "HSE06 single point, 4 runs (167 atoms): 779 to 1,494 s each on 16 vCPUs (AMD EPYC, Intel Xeon)."]}